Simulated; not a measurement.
{"formula": "Ba4O3", "space_group": "P-43m", "property": "refractive index and optical absorption", "method": {"name": "r²SCAN+rVV10 by independent particles, moved to HSE06's gap, without excitons, local fields, phonons or spin–orbit coupling", "program": "dft", "known_error": "In our tests on 54 crystals with direct gaps over 1.2 eV, it missed the refractive index measured below the gap by 3% on average, while Abbe numbers were about a quarter too high, and absorption near the edge was often only half the measured."}, "notes": ["Coordinates of k are in the reciprocal axes of the conventional cell."], "caution": "Some of these results are doubtful; see the notes after them.", "values": {"refractive_index_at_long_wavelengths": 3.95, "electronic_permittivity": 15.6, "refractive_index_at_589_nm": 0.78, "abbe_number": null, "onset_of_direct_absorption_at_1_per_μm_eV": 0.72, "onset_above_band_gap_eV": 0.27, "onset_of_direct_absorption_at_10_per_μm_eV": 0.72, "direct_absorption_at_589_nm_per_μm": 20, "efficiency_of_an_ideal_solar_cell_0.5_μm_thick_by_direct_absorption_percent": 10.9}, "structure": {"cell": {"a": 6.029}, "sites": [["Ba", "4e", 0.2673, 0.2673, 0.2673], ["O", "3c", 0, 0.5, 0.5]], "relaxed_in": "r²SCAN+rVV10", "starting_structure": "a calculated one from the Alexandria database"}, "ground_state": {"method": "r²SCAN+rVV10", "program": "dft", "energy_above_hull_meV_per_atom": 123, "magnetic_order": "none"}, "notes_on_the_results": {"notes": ["Every transition is moved up by 0.18 eV, which makes the least direct gap 0.72 eV, as in HSE06. The band gap in HSE06 is 0.45 eV, and without phonons nothing is absorbed between the two.", "The transition across r²SCAN+rVV10's least direct gap, at a point near k = (0.5, 0.28, 0), is allowed: its Kane energy 2|p|²/m is 1.43 eV, as a mean over polarisations.", "Up to 8 eV, the mean ε₂, smoothed, has peaks of 33 at 0.8 eV, 0.93 at 3.4 eV, 4.5 at 4.9 eV and 2.0 at 6.8 eV.", "Light of 589 nm lies above the direct gap, so the index there is the real part of a complex one, which we haven't tested and which can change fast with the wavelength. The index rises by 0.5117 from 656 to 486 nm, for an Abbe number of -0.4, which doesn't count, since the crystal absorbs at or near those wavelengths.", "Sunlight (AM1.5G) offers 66.8 mA/cm² above the band gap of 0.45 eV, of which a film 500 nm thick on a mirror, with no reflection at its front, absorbs 59.5 by direct transitions. With only the radiative loss of a perfect absorber with that gap, a film's efficiency would be 10.9%.", "Where absorption is strong near so narrow a direct gap, a small error in that gap changes the index greatly, even at long wavelengths. So the index, the permittivity and any birefringence may be far off.", "The onsets share the error of HSE06's gap. In our tests on 27 semiconductors to which it gave under 1 eV, HSE06 missed the measured gap by 0.2 eV on average.", "The remaining notes are on the crystal's structure and ground state.", "Another structure of this formula, one from Alexandria in space group R-3m, lies 79 meV per atom below the crystal.", "In r²SCAN+rVV10, a gap as narrow as this crystal's is often half the real one, or less."]}, "run_times": {"this_property": ["HSE06 single point with band energies (7 atoms, 5×5×5 k-mesh, bands at 3 k-points): 21 s on 16 vCPUs (AMD EPYC).", "r²SCAN+rVV10 single point with independent-particle optics, 2 runs (7 atoms, 128 k-points): 17 s (1 k-point for the optics, 32 empty bands) and 2.8 min (59 empty bands) on 4 vCPUs (AMD EPYC).", "Together these used 18 vCPU-minutes."]}}